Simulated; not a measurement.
{"formula": "MnP4O11", "space_group": "P-1", "property": "relaxed structure and formation energy", "method": {"name": "r²SCAN+U (U = 1.7 eV on Mn)", "program": "dft", "known_error": "On oxides and halides with a U in our tests, it missed measured formation enthalpies by 0.03 eV per atom and volumes by 1% on average. Its competing phases and elements may have used any of our builds. Put on one zero, their energies agreed within 0.13 meV per atom in nine of ten, but about one magnetic run in fifty ended in another state."}, "notes": ["The hull is built from a list of measured and predicted phases of these elements, in the same method. Most of those were relaxed by a learned potential and then loosely by DFT, which in a few left the potential's cell as it was.", "The energies of the metals with a U, and of O₂, F₂ and Cl₂, each have a shift that is fitted to measured formation enthalpies.", "A label such as Mn1 counts that element's sites, in the structure's order.", "The formation energy is relative to Mn's fitted energy, black P (measured enthalpies usually start from red P or else from white P, which lies higher) and O₂'s fitted energy.", "In our tests on oxides of divalent Mn or Ni, the gap in r²SCAN with a U was mostly too narrow, by up to 1.8 eV.", "r²SCAN+U can choose the wrong magnetic order, or give one to a crystal that really has none."], "caution": "Some of these results are doubtful; see the notes after them.", "values": {"formation_energy_eV_per_atom": -2.348, "energy_above_hull_meV_per_atom": 5, "band_gap_eV": 4.15, "gap_is_direct": false, "least_direct_gap_eV": 4.17, "density_g_per_cm3": 2.82, "volume_Å3_per_atom": 13.06, "magnetic_order": "ferrimagnetic", "kind_of_order_is_decided_in_this_method": false, "net_moment_μB_per_formula_unit": 0.0, "dimensions_of_bonding": 3, "is_polar": false, "nearest_neighbours_Å": {"P–O": 1.46, "Mn–O": 2.12}, "neighbours": {"Mn1 and Mn2": "6 O at 2.12 to 2.32 Å [MnO₆ octahedron, angles 81 to 100°]", "P1, P2, P3, P4, P5, P6, P7 and P8": "4 O at 1.46 to 1.64 Å", "O1, O2, O3, O7, O9, O10, O11, O14, O15, O17, O18 and O21": "1 P at 1.46 to 1.48 Å and 1 Mn at 2.12 to 2.32 Å (P–O–Mn 126 to 166°)", "O4, O5, O6, O8, O12, O13, O16, O19, O20 and O22": "2 P at 1.55 to 1.64 Å (126 to 147° apart)"}, "lowest_mixture_of_other_formulas": [{"formula": "MnP2O6", "space_group": "C2/c", "share_of_atoms": 0.562, "formation_energy_eV_per_atom": -2.427}, {"formula": "P2O5", "space_group": "Pnma", "share_of_atoms": 0.438, "formation_energy_eV_per_atom": -2.224, "structure_is_from": "the Materials Project"}], "energy_above_that_mixture_meV_per_atom": -10}, "measured": ["Measured at an unlisted temperature: a = 9.271 Å, b = 9.306 Å, c = 10.758 Å, α = 108.93°, β = 108.57° and γ = 90.34° (Zhurnal Neorganicheskoi Khimii 39, 1424, 1994; COD 1535799). The relaxed volume is 1.2% larger. In the measured cell, the relaxed fractional coordinates put every atom within 0.11 Å of its measured place.", "Measured: volume 12.91 Å³/atom (diffraction)."], "structure": {"cell": {"a": 9.302, "b": 9.344, "c": 10.799, "alpha": 108.8, "beta": 108.62, "gamma": 90.41}, "sites": [["Mn", "2i", 0.2245, 0.2664, 0.4933], ["Mn", "2i", 0.2556, 0.7671, 0.0214], ["P", "2i", 0.0868, 0.4454, 0.7501], ["P", "2i", 0.1022, 0.2339, 0.9119], ["P", "2i", 0.1055, 0.9114, 0.768], ["P", "2i", 0.2344, 0.5807, 0.3919], ["P", "2i", 0.261, 0.9161, 0.5608], ["P", "2i", 0.4139, 0.0955, 0.2802], ["P", "2i", 0.4327, 0.245, 0.0777], ["P", "2i", 0.4447, 0.5764, 0.2355], ["O", "2i", 0.0277, 0.7542, 0.0394], ["O", "2i", 0.0469, 0.1776, 0.2969], ["O", "2i", 0.0785, 0.335, 0.6138], ["O", "2i", 0.0899, 0.5365, 0.2559], ["O", "2i", 0.0929, 0.0905, 0.7833], ["O", "2i", 0.1422, 0.3677, 0.8688], ["O", "2i", 0.1773, 0.5967, 0.8141], ["O", "2i", 0.1909, 0.8642, 0.654], ["O", "2i", 0.1893, 0.03, 0.5037], ["O", "2i", 0.2134, 0.9143, 0.9032], ["O", "2i", 0.2297, 0.5131, 0.4954], ["O", "2i", 0.2525, 0.2397, 0.0367], ["O", "2i", 0.2584, 0.7614, 0.4427], ["O", "2i", 0.2967, 0.9625, 0.2013], ["O", "2i", 0.3225, 0.6074, 0.124], ["O", "2i", 0.3688, 0.5345, 0.3375], ["O", "2i", 0.388, 0.2316, 0.384], ["O", "2i", 0.4147, 0.3171, 0.6804], ["O", "2i", 0.4336, 0.9698, 0.6467], ["O", "2i", 0.4756, 0.1483, 0.1745], ["O", "2i", 0.4915, 0.1966, 0.9621], ["O", "2i", 0.4975, 0.4121, 0.1751]], "relaxed_in": "r²SCAN+U (U = 1.7 eV on Mn)", "before_relaxation": {"source": "a measured one from the Crystallography Open Database", "space_group": "P-1", "cell": {"a": 9.271, "b": 9.306, "c": 10.758, "alpha": 108.93, "beta": 108.57, "gamma": 90.34}, "sites": [["Mn", "2i", 0.2258, 0.267, 0.4958], ["Mn", "2i", 0.2545, 0.7703, 0.0211], ["P", "2i", 0.086, 0.4447, 0.7519], ["P", "2i", 0.1006, 0.2311, 0.9117], ["P", "2i", 0.1043, 0.9106, 0.7649], ["P", "2i", 0.2356, 0.5795, 0.3915], ["P", "2i", 0.2623, 0.9145, 0.5597], ["P", "2i", 0.4145, 0.1004, 0.2808], ["P", "2i", 0.432, 0.2475, 0.0768], ["P", "2i", 0.4421, 0.579, 0.2339], ["O", "2i", 0.027, 0.7611, 0.0383], ["O", "2i", 0.0468, 0.1786, 0.3], ["O", "2i", 0.0798, 0.3335, 0.6165], ["O", "2i", 0.0895, 0.5339, 0.257], ["O", "2i", 0.0916, 0.0898, 0.782], ["O", "2i", 0.1357, 0.3673, 0.871], ["O", "2i", 0.179, 0.5945, 0.8169], ["O", "2i", 0.1887, 0.8641, 0.651], ["O", "2i", 0.1939, 0.0292, 0.5028], ["O", "2i", 0.2128, 0.9123, 0.8989], ["O", "2i", 0.2328, 0.514, 0.4962], ["O", "2i", 0.2522, 0.2383, 0.0346], ["O", "2i", 0.2585, 0.7593, 0.4413], ["O", "2i", 0.2979, 0.9679, 0.1989], ["O", "2i", 0.3188, 0.614, 0.127], ["O", "2i", 0.3682, 0.533, 0.3349], ["O", "2i", 0.388, 0.2333, 0.3866], ["O", "2i", 0.4167, 0.3162, 0.6814], ["O", "2i", 0.4339, 0.9655, 0.6477], ["O", "2i", 0.4766, 0.1581, 0.1791], ["O", "2i", 0.4918, 0.1948, 0.9628], ["O", "2i", 0.4926, 0.4167, 0.1672]]}}, "notes_on_the_results": {"notes": ["DFT reaches this structure both by itself and after a learned potential has taken the relaxation's first steps. No distortion of lower symmetry was looked for, except any that an order of spins or orbitals brings, so the crystal may be unstable against one.", "The lowest orders that were compared lie within 1 meV per magnetic atom of each other, so in this method the crystal would order only below about 10 K, if at all, unless other pairs of spins couple more strongly.", "Through its 6 O, each Mn shares corners with 6 P. Through its 4 O, each P shares corners with 1 to 2 Mn and 2 to 3 P (P–O–P 126 to 147°).", "The crystal lies 5 meV per atom above another structure of this formula, a measured one (COD 8104075) in space group P2_1/c. That structure has a formation energy of −2.353 eV per atom and 13.9 Å³ per atom, and is listed with 64 atoms in its primitive cell. On its own mesh of k-points, that structure's gap is 4.5 eV in r²SCAN+U (a full calculation may find another magnetic order, and a gap that differs by about 1 eV).", "The magnetic order is undecided, since the lowest states are too close to rank with confidence. Its opposed Mn moments are equal, as in an antiferromagnet, and it counts as ferrimagnetic only because no symmetry relates their sites.", "Occupations of the d shells' natural orbitals, out of 1 for each spin, with U = 1.7 eV on Mn: Mn1, majority 1.00 × 3, 0.99 × 2 and minority 0.08, 0.06, 0.02 × 3; Mn2, majority 1.00 × 3, 0.99 × 2 and minority 0.08, 0.06, 0.02 × 3.", "The band gap runs from the top of the valence bands at the zone-boundary point k = (0.5, 0.5, −0.5) in the spin of the negative moments to the bottom of the conduction bands at Γ in the other. The least direct gap within one spin lies at Γ. Here k is in the reciprocal axes of the conventional cell."]}, "run_times": {"relaxation_and_ground_state": ["The learned potential PET-OMat, first guess at the structure, which DFT may not use (64 atoms): 25 s on 4 vCPUs (Intel Xeon).", "r²SCAN+U single point, 3 runs (64 atoms, spin-polarised): from 40 s (12 k-points) to 56 s (18 k-points) on 4 vCPUs, summing to 2.4 min.", "r²SCAN+U single point, 4 runs (spin-polarised): from 28 s to 63 s (both of those: 128 atoms, 9 k-points, light settings) on 16 vCPUs, summing to 3.3 min.", "r²SCAN+U single point (128 atoms, 9 k-points, spin-polarised, light settings): 4 s on one H100 GPU.", "r²SCAN+U relaxation, 2 runs (64 atoms, 12 k-points, spin-polarised): 51 s (7 steps) and 5.1 min (19 steps) on 16 vCPUs.", "r²SCAN+U single point, 37 runs (spin-polarised): from 17 s (64 atoms, 18 k-points, light settings) to 1.8 min (64 atoms, 48 k-points) on 16 vCPUs (AMD EPYC), summing to 20 min.", "r²SCAN+U single point with band energies, 2 runs (64 atoms, 48 k-points, spin-polarised): 91 s (bands at 38 k-points) and 2.0 min (bands at 78 k-points) on 16 vCPUs (AMD EPYC).", "Together these used 8.8 vCPU-hours and 4 s of an H100."]}}